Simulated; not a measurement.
{"material": "amorphous Sc₀.₉B₀.₁O₁.₅ on GaN", "family": "amorphous insulators on GaN and silicon carbide", "design": {"channel": "GaN", "host": "Sc", "guest": "B", "share": 0.1, "nitrogen": 0}, "what": "one cell of amorphous Sc₀.₉B₀.₁O₁.₅", "formula": "Sc38B4O63", "method": "Quenched from the melt with the learned potential PET-MAD, which also gave the vibrations, and relaxed with its cell in r²SCAN (our DFT code). The gap with vibrations is from one snapshot, so its difference from the gap at rest is noisy. A gap is at Γ. It passes over one filled level for every 20 anions, and up to as many empty ones that are spread over fewer than ten atoms. The number of empty levels that are passed over is 0 in r²SCAN, 0 in HSE06, and in dielectric-dependent PBE0 0 at rest and 2 in the snapshot. So those four gaps may not all end on the same level. With no empty level passed over in each, and the same filled ones, the gaps would be 4.28, 5.51, 6.32 and 5.63 eV. Our DFT code is version 0.2.0, and VASP is version 6.6.1, in our patched build r10. PET-MAD gives forces in two ways, as the gradient of its energy and by a quicker direct prediction, which needn't agree with it. This cell was quenched with the gradient, and the glasses in the method's own check against measurements with the direct forces. The optical permittivity is from r²SCAN in VASP.", "check_against_measurements": {"summary": "Barriers for holes were compared with 18 photoemission values from three groups, mostly of simple oxides on GaN. A change of insulator within one group's values was 0.63 eV off, against 1.03 eV for predicting no change, but among the metal oxides alone it was hardly better than predicting no change. Barriers for electrons failed the same check (1.6 eV off, no better than no change), and oxynitrides, the interface's own dipole and the other properties are unchecked.", "properties": {"barrier for holes": {"bar": "missed, with an error in a change of 0.63 eV, where 0.5 was allowed and predicting no change gives 1.03", "least_change_taken_as_resolved": "0.65 eV"}}, "failed": {"barrier for electrons": "an error in a change of 1.63 eV, against a bar of 0.50 and 1.60 for predicting no change"}}, "known_limit": "Against 12 measured cases on GaN and SiC, ten of this method's conduction edges were within about 0.8 eV, as often high as low. MgO's was about 3 eV too low, and that of an oxide of Al and Ti 1.5 eV too high. So a change in the barrier for electrons between insulators was no better than predicting none.", "caveats": ["By our own rule, a cell is partly crystallised if its cations' strongest Bragg peak is over half a perfect crystal's. Glassy ones have 0.15 to 0.4 of it, and some lie between.", "The hybrid's gaps of these glasses can miss those of real films by about 2 eV either way. Silica's is 9.9 eV against a measured 8.9 (Afanas'ev and Stesmans, 2000), and MgO's barriers on GaN are 2.3 eV for holes and 0.1 for electrons, against a measured 1.2 and 2.8 (Supardan and colleagues, 2019)."], "quench_ps": 13.8, "partly_crystallised": false, "density_g_cm3": 3.516, "optical_permittivity_zz": 3.935, "gap_ev": {"r2scan": 4.28, "hse06": 5.511, "dielectric_dependent_pbe0": 6.321, "dielectric_dependent_pbe0_with_vibrations": 6.224}, "cations": {"B": {"anions_around": 3.0, "median_bond_angstrom": 1.38}, "Sc": {"anions_around": 5.789, "median_bond_angstrom": 2.099}}, "largest_force_left_ev_angstrom": 0.056, "structure_from_learned_potential": {"lattice_angstrom": [[10.943, 0.0, 0.0], [0.0, 10.943, 0.0], [0.0, 0.0, 10.943]], "sites_fractional": [["Sc", 0.8582, 0.7973, 0.7877], ["O", 0.1024, 0.3335, 0.7449], ["Sc", 0.3642, 0.3534, 0.5572], ["Sc", 0.7024, 0.0986, 0.2366], ["B", 0.1681, 0.0124, 0.3354], ["Sc", 0.9575, 0.0973, 0.7657], ["O", 0.8049, 0.7109, 0.299], ["Sc", 0.6649, 0.0995, 0.7642], ["Sc", 0.3589, 0.7657, 0.4788], ["O", 0.3002, 0.4299, 0.198], ["Sc", 0.3286, 0.6236, 0.7743], ["O", 0.7449, 0.5887, 0.5615], ["O", 0.6972, 0.1907, 0.5905], ["O", 0.1793, 0.8396, 0.034], ["O", 0.829, 0.4922, 0.1575], ["O", 0.4562, 0.7432, 0.8749], ["O", 0.936, 0.1479, 0.589], ["Sc", 0.0944, 0.1799, 0.4964], ["O", 0.2439, 0.1129, 0.3609], ["O", 0.447, 0.1999, 0.5491], ["Sc", 0.0837, 0.7136, 0.9088], ["Sc", 0.8518, 0.1762, 0.025], ["O", 0.3517, 0.6616, 0.1186], ["B", 0.0623, 0.3166, 0.061], ["Sc", 0.5962, 0.2668, 0.4503], ["O", 0.9967, 0.3371, 0.4558], ["Sc", 0.5183, 0.6236, 0.005], ["O", 0.7729, 0.2669, 0.1723], ["O", 0.0515, 0.2923, 0.1847], ["O", 0.1466, 0.0946, 0.6869], ["O", 0.9612, 0.3389, 0.9901], ["O", 0.1782, 0.3191, 0.0098], ["Sc", 0.5475, 0.8297, 0.7292], ["O", 0.2206, 0.9245, 0.2629], ["Sc", 0.5086, 0.3759, 0.8497], ["O", 0.4295, 0.9077, 0.3895], ["Sc", 0.8802, 0.9085, 0.3048], ["Sc", 0.2261, 0.9274, 0.7042], ["Sc", 0.2044, 0.1768, 0.8546], ["O", 0.3457, 0.1571, 0.1341], ["O", 0.5267, 0.1956, 0.8269], ["O", 0.3913, 0.5121, 0.9112], ["Sc", 0.3421, 0.8695, 0.9578], ["Sc", 0.1243, 0.5001, 0.4514], ["O", 0.6647, 0.0973, 0.0484], ["Sc", 0.8734, 0.6664, 0.4658], ["O", 0.6849, 0.9104, 0.2266], ["O", 0.8549, 0.4097, 0.7207], ["Sc", 0.639, 0.9125, 0.0342], ["O", 0.9387, 0.8376, 0.9473], ["O", 0.3055, 0.027, 0.8711], ["O", 0.9843, 0.5477, 0.3386], ["O", 0.545, 0.1292, 0.3333], ["Sc", 0.4885, 0.143, 0.0006], ["Sc", 0.396, 0.0201, 0.2471], ["O", 0.39, 0.9157, 0.6318], ["O", 0.5959, 0.9522, 0.8581], ["O", 0.4401, 0.676, 0.6253], ["Sc", 0.5674, 0.567, 0.5358], ["Sc", 0.0258, 0.9461, 0.0582], ["Sc", 0.4842, 0.0241, 0.5174], ["O", 0.8077, 0.0681, 0.3766], ["O", 0.8128, 0.1769, 0.848], ["O", 0.4609, 0.9468, 0.0846], ["Sc", 0.9882, 0.4516, 0.8386], ["Sc", 0.9327, 0.6334, 0.182], ["O", 0.0545, 0.0202, 0.3833], ["O", 0.8693, 0.8483, 0.4844], ["O", 0.2383, 0.7783, 0.8175], ["O", 0.009, 0.8113, 0.208], ["O", 0.8895, 0.0338, 0.1398], ["Sc", 0.2406, 0.2671, 0.2311], ["O", 0.5134, 0.6743, 0.3859], ["Sc", 0.8438, 0.31, 0.5687], ["B", 0.0843, 0.746, 0.6081], ["O", 0.1879, 0.8008, 0.5624], ["Sc", 0.8003, 0.0098, 0.5459], ["O", 0.6272, 0.9593, 0.6069], ["Sc", 0.67, 0.4145, 0.0972], ["O", 0.1591, 0.55, 0.8644], ["O", 0.7516, 0.359, 0.4126], ["O", 0.9107, 0.6171, 0.8433], ["Sc", 0.8891, 0.372, 0.2871], ["O", 0.0988, 0.6117, 0.0898], ["O", 0.2375, 0.4826, 0.641], ["Sc", 0.249, 0.5045, 0.0351], ["O", 0.2556, 0.6379, 0.3663], ["O", 0.6486, 0.7358, 0.064], ["O", 0.5653, 0.5429, 0.1783], ["O", 0.6472, 0.4959, 0.9252], ["Sc", 0.7324, 0.5429, 0.7591], ["O", 0.3152, 0.3208, 0.7601], ["O", 0.8367, 0.9711, 0.7301], ["B", 0.213, 0.387, 0.7234], ["O", 0.4837, 0.4278, 0.437], ["O", 0.2278, 0.338, 0.437], ["Sc", 0.1918, 0.7441, 0.1979], ["O", 0.5257, 0.3162, 0.0315], ["O", 0.6941, 0.7252, 0.7579], ["O", 0.0389, 0.6394, 0.5588], ["Sc", 0.6361, 0.7295, 0.2479], ["O", 0.033, 0.8015, 0.7093], ["O", 0.046, 0.0967, 0.934], ["Sc", 0.4096, 0.5484, 0.2816], ["O", 0.5653, 0.4568, 0.6886]]}, "structure_after_r2scan": {"lattice_angstrom": [[11.125, -0.142, -0.108], [-0.142, 10.972, 0.379], [-0.108, 0.379, 10.693]], "sites_fractional": [["Sc", 0.8529, 0.7924, 0.7703], ["O", 0.1012, 0.3508, 0.7114], ["Sc", 0.3854, 0.3501, 0.5784], ["Sc", 0.6978, 0.0992, 0.239], ["B", 0.1886, 0.9942, 0.3908], ["Sc", 0.9588, 0.0707, 0.7854], ["O", 0.8019, 0.7015, 0.2929], ["Sc", 0.6673, 0.1106, 0.759], ["Sc", 0.3545, 0.7784, 0.4658], ["O", 0.2915, 0.4231, 0.1983], ["Sc", 0.3162, 0.6471, 0.7581], ["O", 0.7348, 0.5976, 0.5598], ["O", 0.7084, 0.1892, 0.5831], ["O", 0.2176, 0.8881, 0.0987], ["O", 0.8263, 0.4932, 0.1503], ["O", 0.4467, 0.751, 0.8628], ["O", 0.9399, 0.1419, 0.6025], ["Sc", 0.109, 0.1983, 0.5536], ["O", 0.2096, 0.09, 0.3002], ["O", 0.4623, 0.2001, 0.5527], ["Sc", 0.068, 0.7083, 0.8928], ["Sc", 0.8548, 0.1761, 0.0274], ["O", 0.3474, 0.6615, 0.1113], ["B", 0.051, 0.3249, 0.0514], ["Sc", 0.6036, 0.2843, 0.4496], ["O", 0.0025, 0.3389, 0.4576], ["Sc", 0.5139, 0.626, 0.9968], ["O", 0.7775, 0.2646, 0.1716], ["O", 0.0399, 0.291, 0.1771], ["O", 0.1396, 0.0978, 0.7276], ["O", 0.9548, 0.3459, 0.974], ["O", 0.1678, 0.3334, 0.0076], ["Sc", 0.5486, 0.8367, 0.717], ["O", 0.2061, 0.8771, 0.3553], ["Sc", 0.4958, 0.384, 0.8585], ["O", 0.4279, 0.9256, 0.3589], ["Sc", 0.8594, 0.8939, 0.2927], ["Sc", 0.2309, 0.9389, 0.6932], ["Sc", 0.2162, 0.1635, 0.8879], ["O", 0.3186, 0.1487, 0.0796], ["O", 0.5382, 0.2114, 0.8238], ["O", 0.3814, 0.5204, 0.9067], ["Sc", 0.3457, 0.865, 0.9601], ["Sc", 0.1308, 0.4891, 0.4608], ["O", 0.6681, 0.1023, 0.0456], ["Sc", 0.8743, 0.6587, 0.466], ["O", 0.6819, 0.905, 0.2299], ["O", 0.845, 0.4137, 0.7128], ["Sc", 0.6417, 0.9206, 0.0306], ["O", 0.9601, 0.8562, 0.9223], ["O", 0.3214, 0.0223, 0.8608], ["O", 0.9951, 0.5503, 0.3295], ["O", 0.5658, 0.1529, 0.3385], ["Sc", 0.4926, 0.1388, 0.9923], ["Sc", 0.3358, 0.988, 0.2057], ["O", 0.3883, 0.9214, 0.6132], ["O", 0.5956, 0.9584, 0.8489], ["O", 0.4473, 0.6903, 0.6193], ["Sc", 0.5584, 0.5806, 0.5338], ["Sc", 0.0309, 0.9444, 0.0634], ["Sc", 0.4891, 0.0341, 0.4895], ["O", 0.8286, 0.0605, 0.3624], ["O", 0.8219, 0.1649, 0.8462], ["O", 0.4668, 0.952, 0.0786], ["Sc", 0.9889, 0.454, 0.8139], ["Sc", 0.9279, 0.6338, 0.1753], ["O", 0.1628, 0.0213, 0.5089], ["O", 0.8662, 0.8391, 0.4836], ["O", 0.2224, 0.7946, 0.84], ["O", 0.0056, 0.8104, 0.2109], ["O", 0.8837, 0.0151, 0.1268], ["Sc", 0.2286, 0.256, 0.1906], ["O", 0.5, 0.6834, 0.3733], ["Sc", 0.8535, 0.306, 0.5707], ["B", 0.0915, 0.7208, 0.6168], ["O", 0.2117, 0.751, 0.6038], ["Sc", 0.8035, 0.0089, 0.54], ["O", 0.6272, 0.9569, 0.5807], ["Sc", 0.6644, 0.412, 0.1035], ["O", 0.15, 0.5562, 0.8507], ["O", 0.7633, 0.3702, 0.4107], ["O", 0.9033, 0.6142, 0.8394], ["Sc", 0.8964, 0.3707, 0.2852], ["O", 0.0964, 0.6331, 0.0795], ["O", 0.2625, 0.4918, 0.6454], ["Sc", 0.2435, 0.5192, 0.0308], ["O", 0.2547, 0.6253, 0.3674], ["O", 0.6417, 0.7416, 0.0565], ["O", 0.5601, 0.54, 0.1782], ["O", 0.6355, 0.4983, 0.9266], ["Sc", 0.725, 0.5408, 0.7577], ["O", 0.3059, 0.3151, 0.7747], ["O", 0.8237, 0.9647, 0.7279], ["B", 0.2185, 0.3924, 0.7198], ["O", 0.4839, 0.4366, 0.4369], ["O", 0.2327, 0.3266, 0.4799], ["Sc", 0.1788, 0.7364, 0.2198], ["O", 0.521, 0.3099, 0.0412], ["O", 0.6876, 0.723, 0.758], ["O", 0.0397, 0.621, 0.5626], ["Sc", 0.6314, 0.7218, 0.2435], ["O", 0.0275, 0.7886, 0.6941], ["O", 0.0499, 0.1065, 0.9581], ["Sc", 0.4035, 0.5437, 0.2801], ["O", 0.5526, 0.4553, 0.6856]]}, "run_times": ["r²SCAN and HSE06 on the channel's crystal in our DFT code (4 atoms): 11 s on 16 vCPUs (Intel Xeon).", "melt and quench of the insulator on the channel with PET-MAD, 10 runs (292 atoms): 685 to 6,775 s each on 16 vCPUs (AMD EPYC, Intel Xeon).", "r²SCAN relaxation of the stack in our DFT code, 10 runs (382 atoms): 369 to 1,511 s each on 16 vCPUs (AMD EPYC, Intel Xeon).", "melt, quench and vibrations of the glass with PET-MAD, on its energy's gradient, 6 runs (105 atoms): 2,030 to 2,257 s each on 4 vCPUs (Intel Xeon).", "r²SCAN relaxation of the glass in our DFT code, 6 runs (105 atoms): 123 to 347 s each on 16 vCPUs (AMD EPYC).", "levels of the glass in our DFT code, once with HSE06 and twice with dielectric-dependent PBE0, 6 runs (105 atoms): 211 to 444 s each on 16 vCPUs (AMD EPYC, Intel Xeon)."]}